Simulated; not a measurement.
{"formula": "MnCo2ZnC", "space_group": "P4/mmm", "property": "magnetocrystalline anisotropy and orbital moments", "method": {"name": "r²SCAN with spin–orbit coupling, in the projected form, by second variation, summed by tetrahedra, without the spins' canting", "program": "dft", "known_error": "On 20 ferromagnetic metals in our tests, given their measured structures and orders, it had the measured easy direction for 16 and the anisotropy constant within a factor of two for 10, but another order can reverse its sign. r²SCAN has no unique form for spins that can tilt. On 60 random magnets with small cells, in the DFT code but with smearing, older PAW data and coarser k-meshes, the spin–orbit part in its multicollinear form, which we trust less, differed from the projected form's by a median of 21%, and had the other sign for 6."}, "notes": ["The anisotropy is for 0 K, and includes the dipolar energy. We haven't tested the orbital moments against measurements.", "The remaining notes are on the crystal's structure and ground state.", "r²SCAN puts the magnetic metals Cr, Fe and Co too low in energy beside many of their compounds, so one that has been made can seem unstable, most of all where that element is among its competing phases.", "r²SCAN can give a metal moments that are too large, or that the real one lacks, and can choose the wrong order."], "structure": {"cell": {"a": 3.76, "c": 3.91}, "sites": [["Mn", "1a", 0, 0, 0], ["Co", "2e", 0, 0.5, 0.5], ["Zn", "1c", 0.5, 0.5, 0], ["C", "1b", 0, 0, 0.5]], "relaxed_in": "r²SCAN", "starting_structure": "a calculated one from the Alexandria database"}, "values": {"anisotropy_constant_MJ_per_m3": -1.57, "anisotropy_energy_meV_per_magnetic_atom": -0.18, "easy_plane_at_right_angles_to": "c", "direction_is_clear_of_the_k_point_error": true, "field_that_turns_it_out_of_the_plane_T": 3.2, "spin_magnetisation_T": 1.23, "orbital_moments_μB": {"spins along c": {"Mn": 0.014, "Co": 0.041, "Zn": -0.003, "C": -0.002}, "spins along a": {"Mn": 0.019, "Co": 0.067, "Zn": -0.002, "C": 0.001}}}, "ground_state": {"method": "r²SCAN", "program": "dft", "energy_above_hull_meV_per_atom": 131, "magnetic_order": "ferromagnetic"}, "notes_on_the_results": {"notes": ["Spin–orbit coupling is added to the collinear state by second variation. In r²SCAN the spin moments within atomic spheres are Mn 2.90, Co 1.36, Zn −0.09, C −0.08 μB. The magnetic atoms are taken to be those of Mn and Co.", "The spins lie in the plane at right angles to c. Along c they cost 0.180 meV per magnetic atom more, so K = −1.57 MJ/m³, to within about 0.05 from the k-points and how they are summed.", "In meV per magnetic atom, the energy along a less that along c is made of −0.197 from spin–orbit coupling in second variation with smearing, +0.003 from removing the smearing and +0.013 from the dipolar fields between the atoms (without a sample's shape). Half the change in each element's spin–orbit energy is Mn −0.114, Co −0.082, Zn −0.002, C +0.000. That splits what two elements cause together equally between them, and would add up to the first part if second order were exact.", "Orbital moments are means over a site's atoms, projected on orthogonalised (Löwdin) atomic orbitals, in second variation, and positive where parallel to the atom's spin.", "As a magnet it has no easy axis, and so no magnetic hardness.", "The dipolar part is summed over the spin density of the run without spin–orbit coupling. It leaves out each atom's field on itself, taking an atom to be all the points that lie nearest to it. With touching spheres as the atoms, it would be +0.007 meV per magnetic atom, in place of +0.013.", "In its projected form, r²SCAN sees the spin density only along the direction that is being tested, so a tilt of the spins away from that direction has no exchange field. Symmetry lets the spins cant when they lie along some of these directions. The projected form leaves out the energy of that canting, which can exceed the whole anisotropy, and reverse its sign.", "The finest k-mesh has 5,488 points. The directions' energies are summed on it by tetrahedra, which have no smearing but converge more slowly with the k-mesh. The density, the spin and orbital moments and the elements' shares have a Gaussian smearing of 0.1 eV. The PAW data and the cutoff, of 561 eV, are the defaults of the DFT code."]}, "run_times": {"this_property": ["r²SCAN single point (5 atoms, 686 k-points, spin-polarised): 20 s on 4 vCPUs (Intel Xeon).", "NumPy and SciPy, dipolar sum over the spin density: 5 s on 4 vCPUs (Intel Xeon).", "r²SCAN single point with force-theorem magnetic anisotropy, continued from the converged state (5 atoms, 686 k-points, 5,488-point k-mesh for the non-self-consistent bands, spin-polarised): 2.7 min on 4 vCPUs (Intel Xeon).", "Together these used 12 vCPU-minutes."]}}